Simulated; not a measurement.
{"formula": "ZrO2", "space_group": "P4_2/nmc", "property": "relaxed structure and ground state", "method": {"name": "r²SCAN", "program": "dft", "in_general": "The crystal is relaxed with density functional theory in a plane-wave PAW code, using r²SCAN, a meta-GGA functional, with spin. DFT starts from a learned potential's guess (PET-MAD or PET-OMat) where that lies near the starting structure, and from the starting structure too where the guess goes far. A few collinear magnetic orders are tried wherever a moment survives, and the relaxation keeps the starting symmetry unless such an order lowers it. All this is at 0 K, for perfectly ordered crystals, without zero-point energy, spin–orbit coupling, a Hubbard U or long-range dispersion forces."}, "structure": {"origin_choice": 2, "cell": {"a": 3.601, "c": 5.228}, "sites": [["Zr", "2a", 0.75, 0.25, 0.75], ["O", "4d", 0.25, 0.25, 0.0532]], "relaxed_in": "r²SCAN", "starting_structure": "a calculated one from the Materials Project", "before_relaxation": {"space_group": "P4_2/nmc", "origin_choice": 2, "cell": {"a": 3.6, "c": 5.225}, "sites": [["Zr", "2a", 0.75, 0.25, 0.75], ["O", "4d", 0.25, 0.25, 0.0518]]}}, "values": {"volume_Å3_per_atom": 11.3, "density_g_per_cm3": 6.04, "formation_energy_eV_per_atom": -3.715, "cohesive_energy_eV_per_atom": 7.51, "band_gap_eV": 4.6, "least_direct_gap_eV": 4.71, "magnetic_order": "none"}, "notes_on_the_results": {"notes": ["Relaxed ZrO₂: space group P4_2/nmc, 6 atoms in the primitive cell, 11.30 Å³ per atom, 6.04 g/cm³", "Neighbours: Zr has 8 O (4 at 2.07 and 4 at 2.40 Å) [distorted ZrO₈ cube]. O has 4 Zr (2 at 2.07 and 2 at 2.40 Å, the nearest two 121° apart). The shortest Zr–Zr distance is 3.60 Å.", "Formation energy: −3.715 eV per atom, from ω-Zr (space group P6/mmm, lower in r²SCAN than its usual form) and O₂ molecules.", "Magnetism: no moments survive from a start with parallel spins.", "Band gap (r²SCAN): 4.60 eV, indirect, from a point near k = (0.23, 0.23, 0) to Γ. The least direct gap is 4.71 eV, at Γ. Here k is in the reciprocal axes of the conventional cell."]}, "run_times": {"this_calculation": ["r²SCAN single point, 2 runs (6 atoms): 3 s (500 k-points) and 6 s (150 k-points, spin-polarised) on 4 vCPUs (Intel Xeon).", "r²SCAN relaxation (6 atoms, 150 k-points, 6 steps): 12 s on 4 vCPUs (Intel Xeon).", "r²SCAN single point with band energies, 2 runs (6 atoms, 150 k-points): 2 s (bands at 10 k-points) and 4 s (bands at 98 k-points) on 4 vCPUs (Intel Xeon).", "Together these used 1.8 vCPU-minutes."]}}